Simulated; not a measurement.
{"formula": "EuZrSe3", "space_group": "Pnma", "property": "dilute substitutional solute", "of": {"solute": "Nb"}, "method": {"name": "r²SCAN supercell, relaxed in a fixed cell and corrected for its strain", "program": "dft", "known_error": "In pure non-magnetic metals, plain r²SCAN missed 22 measured heats of solution by 0.13 eV on average and up to 0.5, 32 changes of volume by 0.6 Å³ and up to 3.8, with transition metals' the worst, and 18 bindings with a vacancy by 0.07 eV and up to 0.2, and all three heats at saturation were 0.3 to 0.7 eV too high; no compound was checked; no magnet was checked in this functional."}, "notes": ["One atom of Nb took the place of one of Zr or Eu or Se in an antiferromagnetic supercell of 60 atoms that repeats every 9.8 Å, and the atoms were relaxed in the fixed cell. Each of five unlike sites was calculated.", "An element's sites are numbered in the order in which the structure lists them.", "The remaining notes are on the crystal's structure and ground state.", "r²SCAN can make the volume of a compound of divalent Eu 5% too small.", "r²SCAN can choose the wrong magnetic order in a metal."], "caution": "The crystal's structure or ground state is in some doubt; see the notes after the results.", "structure": {"cell": {"a": 8.949, "b": 3.961, "c": 14.302}, "sites": [["Eu", "4c", 0.0581, 0.25, 0.179], ["Zr", "4c", 0.3264, 0.25, 0.946], ["Se", "4c", 0.2057, 0.25, 0.7807], ["Se", "4c", 0.3427, 0.25, 0.5188], ["Se", "4c", 0.4861, 0.25, 0.1092]], "relaxed_in": "r²SCAN", "starting_structure": "a measured one from the Crystallography Open Database"}, "values": {"replaces": "Zr", "heat_of_solution_from_its_element_eV": -0.72, "chemical_potential_of_the_replaced_atom_for_that_heat_from_its_element_eV": -3.01, "heat_of_solution_at_saturation_eV": 0.69, "change_of_volume_Å3_per_solute_atom": -5.0, "solute_moment_μB": 0.7}, "ground_state": {"method": "r²SCAN", "program": "dft", "energy_above_hull_meV_per_atom": 8, "magnetic_order": "antiferromagnetic", "kind_of_order_is_decided_in_this_method": false}, "notes_on_the_results": {"notes": ["Its heat of solution on Zr is −0.72 eV, counted from bcc Nb (space group Im-3m), so dissolving it gives off heat. That is for the growth of the host that favours the solute most, with a chemical potential, counted from the element at 0 K, of −3.01 eV for Zr, in equilibrium with solid EuSe from the Materials Project, solid ZrSe₂ from the Materials Project and solid Eu₅Zr₃Se₁₂ (structure by analogy). The heat would be 1.28 eV on Eu, 3.83 eV on Se3, 4.08 eV on Se2 and 4.58 eV on Se1, in the growth that favours each. So those differences needn't be site preferences. The Nb prefers the site of Zr to that of Eu by 2.00 eV where the host is grown poorest in Zr or Eu, and the site of Zr to that of Eu by 1.52 eV where it is poorest in Se. At saturation the heat on Zr is 0.69 eV, with chemical potentials, counted from the elements at 0 K, of −1.41 eV for Nb and −3.01 eV for Zr, in equilibrium with solid EuSe from the Materials Project, solid ZrSe₂ from the Materials Project, solid EuNb₃Se₆ (structure by analogy) and solid Eu₅Zr₃Se₁₂ (structure by analogy). That heat depends on how stable solid EuNb₃Se₆ and solid Eu₅Zr₃Se₁₂ really are, for which only a predicted structure was used. The higher the heat at saturation, the less dissolves.", "With the Nb on Zr, relaxing moves the nearest atoms: 6 Se by 0.04 Å inwards on average. The Nb ends 0.05 Å off the site, and as nearest neighbours has 6 Se at 2.52 to 2.70 Å. By the cell's stress and the host's bulk modulus, each atom of Nb would shrink the crystal by 5.0 Å³, or 20% of a mean atom's volume. The Nb has a moment of 0.70 μB. A real solute's may fluctuate or be screened, which this calculation can't show, and its size and heat depend on it. The cell has a net moment of 1.07 μB, along the solute's.", "On Eu the Nb would change the volume by −5.0 Å³, ends 0.78 Å off the site, has a moment of 1.56 μB, and has 5 Se at 2.51 to 2.85 Å. On Se3 it would change the volume by −4.7 Å³, ends 1.15 Å off the site, has a moment of 1.10 μB, and has 4 Se at 2.72 to 2.78 Å and 3 Zr at 3.05 to 3.09 Å. On Se2 it would change the volume by −0.4 Å³, ends 1.39 Å off the site, has a moment of 0.98 μB, and has 4 Se at 2.71 to 2.79 Å, 2 Zr at 2.88 Å and 1 Eu at 3.02 Å. On Se1 it would change the volume by +4.9 Å³, ends 1.84 Å off the site, has a moment of 1.47 μB, and has 3 Se at 2.52 to 2.61 Å.", "No site between the atoms was calculated. Each cell was relaxed again after the Nb had been pushed 0.3 Å off its place, so that no symmetry could hold it. That gained no more than 0.02 eV. A lower form may still have been missed. Zero-point motion and the entropy of vibrations are left out.", "The remaining notes are on the crystal's structure and ground state.", "The magnetic order is undecided, since the lowest states are too close to rank with confidence.", "r²SCAN puts europium's filled 4f states too high, which often closes a gap. In that functional the crystal's electrons nearly fill whole bands, so the real one may well be a semiconductor."]}, "run_times": {"this_property": ["Choice of a supercell: 2 s on 16 vCPUs (AMD EPYC).", "r²SCAN single point, 13 runs (spin-polarised): from 2.3 min (60 atoms, 12 k-points) to 7.4 min (20 atoms, 336 k-points) on 16 vCPUs (Intel Xeon), summing to 59 min.", "r²SCAN single point, 5 runs (60 atoms, 112 k-points, spin-polarised): 11 to 23 min each on 32 vCPUs (Intel Xeon), summing to 85 min.", "r²SCAN relaxation in a fixed cell, 16 runs (60 atoms, 12 k-points, spin-polarised): from 4.1 min (7 steps) to 24 min (22 steps) on 16 vCPUs (Intel Xeon), summing to 2.5 h.", "Together these used 102 vCPU-hours.", "Its runs, timed or not, include those on the perfect crystal, but not any shared ones behind its elements' energies and its competing phases."]}}